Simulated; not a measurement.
{"formula": "Tl3La2TmS6", "space_group": "C2/m", "property": "band gap", "method": {"name": "HSE06, without phonons or spin–orbit coupling, but for the values that name the coupling", "program": "our DFT code", "known_error": "In our tests on six semiconductors with 4f electrons in the core, HSE06's gap was narrower than the measured one, mostly an edge of absorption, by 0.35 eV on average and by up to 0.6."}, "notes": ["HSE06's band edges were sought on its k-mesh, at points where the ground state's bands lie at or near their edges, and where its own levels pointed to a narrower gap. So a place that symmetry doesn't fix is usually taken from those bands, and is only rough.", "Real 4f levels can lie within the gap, and absorb light below it.", "Coordinates of k are in the reciprocal axes of the conventional cell.", "The remaining notes are on the crystal's structure and ground state.", "Tm is calculated as trivalent, with its 4f electrons held in the core, so their moment and levels are left out. Its PAW file is pslibrary's, regenerated with an added f projector that was set by agreement with VASP.", "Tm's empty 4f level may really lie below the conduction band, and narrow the gap.", "The ground state's values with spin–orbit coupling are our DFT code's without it, plus the changes that VASP finds in r²SCAN, since our DFT code can't add it with our PAW files that hold 4f electrons in the core."], "values": {"band_gap_eV": 2.26, "gap_type": "indirect", "valence_top_at": "zone-boundary point k = (0, 0, 0.5)", "conduction_bottom_at": "near k = (0.65, 0, −0.57)", "least_direct_gap_eV": 2.64, "least_direct_gap_at": "zone-boundary point k = (0, 0, 0.5)", "band_gap_with_spin_orbit_eV": 2.23, "least_direct_gap_with_spin_orbit_eV": 2.52}, "structure": {"cell": {"a": 7.186, "b": 12.428, "c": 7.767, "beta": 107.87}, "sites": [["Tl", "2a", 0, 0, 0], ["Tl", "4g", 0, 0.3322, 0], ["La", "4h", 0, 0.1667, 0.5], ["Tm", "2d", 0, 0.5, 0.5], ["S", "4i", 0.2531, 0, 0.7076], ["S", "8j", 0.2258, 0.3421, 0.7027]], "relaxed_in": "r²SCAN+rVV10", "starting_structure": "a calculated one from the Alexandria database"}, "ground_state": {"method": "r²SCAN+rVV10", "program": "our DFT code", "energy_above_hull_meV_per_atom": 19, "band_gap_eV": 1.9, "band_gap_with_spin_orbit_eV": 1.87, "magnetic_order_without_4f_moments": "none"}, "notes_on_the_results": {"notes": ["The gap with spin–orbit coupling is HSE06's, less the 0.03 eV that the coupling takes from the gap in VASP's r²SCAN on this structure. That is only an estimate. The least direct gap with it is estimated in the same way. The coupling can't be added in our DFT code, since our PAW files with 4f electrons in the core are only scalar-relativistic."]}, "run_times": {"this_property": ["Our DFT code, HSE06 single point with band energies (12 atoms, 30 k-points, bands at 9 k-points): 4.6 min on 16 vCPUs (Intel Xeon)."]}}